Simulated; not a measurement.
{"formula": "Zn2P2S6", "space_group": "C2/m", "property": "an insulator's gap by GW with its levels iterated, and r²SCAN's screening held", "method": {"name": "evGW₀, starting from the crystal as relaxed in r²SCAN+rVV10", "program": "VASP 6.6.1; our DFT code", "as_run": ["evGW₀, by VASP on top of our DFT code's G₀W₀, on the structure that r²SCAN+rVV10 relaxed in our DFT code, without spin–orbit coupling or phonons. The levels in G are iterated, while the orbitals and the screening stay r²SCAN's."], "by_quantity": ["band gap, least direct gap: evGW₀"], "in_general": "The quasiparticle levels are put back into the Green's function until they reproduce themselves, while the orbitals and the screening stay r²SCAN's. That suits s and p semiconductors, and fails where r²SCAN's bands are poor. Spin–orbit coupling and phonons are left out. On nine simple solids it missed measured gaps, with phonons' effect removed, by 0.1 eV on average and 0.4 at worst. Our DFT code calculates the first step and VASP the further cycles. Our own scripts extrapolate the first step in plane waves and k-points, add the cycles' change, and interpolate onto denser bands."}, "notes": ["evGW₀, by VASP on top of our DFT code's G₀W₀, on the structure that r²SCAN+rVV10 relaxed in our DFT code, without spin–orbit coupling or phonons. The levels in G are iterated, while the orbitals and the screening stay r²SCAN's."], "structure": {"cell": {"a": 5.946, "b": 10.297, "c": 6.758, "beta": 106.93}, "sites": [["Zn", "4g", 0, 0.1674, 0], ["P", "4i", 0.4434, 0, 0.8303], ["S", "4i", 0.2505, 0, 0.2462], ["S", "8j", 0.2474, 0.3345, 0.2474]], "relaxed_in": "r²SCAN+rVV10", "starting_structure": "a calculated one from the Materials Project"}, "values": {"band_gap_by_evGW₀_in_eV": 3.67, "least_direct_gap_by_evGW₀_in_eV": 4.11}, "notes_on_the_results": {"notes": ["Band gap by evGW₀: 3.67 eV, indirect, from a point near k = (0.33, 1, −0.4) to Γ. The least direct gap is 4.11 eV, at a point near k = (0.27, 1, −0.32). Here k is in the reciprocal axes of the conventional cell.", "Between the two edge states r²SCAN gives a gap of 2.53 eV, one step of GW from it gives 3.49 and evGW₀ gives 3.67.", "One step keeps only the share Z of the correction, 0.77 at the top and 0.80 at the bottom, and iterating the levels restores part of the rest.", "Convergence: the first step is our DFT code's, extrapolated in its k-mesh and basis, with a remainder that is fitted to higher cutoffs in small cells. What the cycles add to it is VASP's, on 8 k-points with the screening cut off at 100 eV. The numerical error is about ±0.08 eV, its largest part from the first step's extrapolations."], "on_the_method": {"caveats": ["The numerical error is about ±0.08 eV, its largest part from the first step's extrapolations."], "uncertainty_of_the_calculation": {"band gap": "0.08 eV"}}}, "run_times": {"this_calculation": ["Our DFT code, G₀W₀@r²SCAN quasiparticle energies with their ground state, 4 runs (10 atoms): from 6 s (4 k-points, 484 bands, 100 eV screening cutoff) to 31 s (4 k-points, 995 bands, 165 eV screening cutoff) on 4 vCPUs (AMD EPYC), summing to 68 s.", "Our DFT code, G₀W₀@r²SCAN quasiparticle energies with their ground state, 2 runs (10 atoms): 21 s (4 k-points, 1,927 bands, 260 eV screening cutoff) and 24 s (4×4×4 k-mesh, 484 bands, 100 eV screening cutoff) on 16 vCPUs (AMD EPYC).", "Our DFT code, r²SCAN+rVV10 single point with band energies (10 atoms, 48 k-points, bands at 24 k-points): 5 s on 4 vCPUs (AMD EPYC)."]}}